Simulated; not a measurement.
{"formula": "TlCuThSe3", "space_group": "Cmcm", "property": "point defect", "of": {"defect": "Th on Cu's site"}, "method": {"name": "HSE06 supercell at one k-point, with the atoms held where r²SCAN+rVV10 left them after a search in PBEsol, and corrected for its size", "program": "VASP 6.6.1, with our DFT code for the band gap and the permittivities, and pydefect 0.10.1 for the correction"}, "notes": ["Charges from +3 to −3 were calculated, in a supercell of 48 atoms whose images lie 9.5 Å apart. There, at one mean-value k-point, away from Γ, VASP relaxed 34 defect structures with PBEsol, and then, with r²SCAN+rVV10, the best at each charge that the defect held. A relaxation stops, often at its first step in the second functional, once it is predicted to gain under 4 meV more in the first or 8 meV in the second, and that gain is counted. One that runs out of steps may have up to 50 meV left. The size correction (after Kumagai and Oba) uses a static permittivity of 15 to 21 by axis.", "The remaining notes are on the crystal's structure and ground state.", "r²SCAN+rVV10 puts Cu's and Ag's filled d levels too high, so such a compound's gap is typically 0.6 to 1.1 eV too narrow, and can close."], "caution": "Some of these results are doubtful; see the notes after them.", "structure": {"cell": {"a": 4.173, "b": 14.232, "c": 10.887}, "sites": [["Tl", "4c", 0, 0.2518, 0.25], ["Cu", "4c", 0, 0.5343, 0.25], ["Th", "4a", 0, 0, 0], ["Se", "4c", 0, 0.9328, 0.25], ["Se", "8f", 0, 0.367, 0.5664]], "relaxed_in": "r²SCAN+rVV10", "starting_structure": "a measured one from the Crystallography Open Database"}, "values": {"host_band_gap_eV": 2.26, "stable_charges": [3, 2, 1, 0], "transition_levels": [{"charges": "+3/+2", "above_valence_band_eV": 1.04, "below_conduction_band_eV": 1.21}, {"charges": "+2/+1", "above_valence_band_eV": 1.52, "below_conduction_band_eV": 0.74}, {"charges": "+1/0", "above_valence_band_eV": null, "below_conduction_band_eV": null}]}, "ground_state": {"method": "r²SCAN+rVV10", "program": "our DFT code", "energy_above_hull_meV_per_atom": 0, "magnetic_order": "none"}, "notes_on_the_results": {"notes": ["VASP then ran HSE06 on five of the defect's structures and on the perfect cell, with the atoms held. Those are the states that were stable in r²SCAN or might become so, with any other spin that lay lowest in PBEsol but that neither of the two could hold, and the hybrid hasn't tested any other charge. The valence-band top is the perfect cell's highest level, moved by r²SCAN's step from its k-point to the true top, and the gap of 2.3 eV is HSE06's by our DFT code. These values leave out spin–orbit coupling, which narrows the ground state's gap by 0.02 eV.", "A carrier is widely spread in the hybrid. In so small a cell its exchange with itself and the size correction then make its level too deep, so that isn't settled.", "As the Fermi level rises through the gap, the defect's charge goes from +3 to +2, then +1, then 0. (+3/+2) lies 1.04 eV above the valence-band top and 1.21 eV below the conduction-band bottom. (+2/+1) lies 1.52 eV above the valence-band top and 0.74 eV below the conduction-band bottom. (+1/0) isn't settled, and came out 1.85 eV above the valence-band top and 0.41 eV below the conduction-band bottom. No negative state was found to be stable in the gap (though the crossing (0/−3) lies only 0.10 eV inside the conduction band).", "Counting from the valence-band top, the study from r²SCAN+rVV10's energies, in the same gap, has (+3/+2) at 0.96 eV; (+2/+1) at 1.53 eV; (+1/0) at 1.76 eV; (0/−3) unsettled at 2.26 eV.", "At a charge of +3, it has 5 Se at 2.80 to 3.05 Å, 1 Tl at 3.10 Å and 1 Cu at 3.11 Å, where Cu had 4 Se at 2.44 to 2.54 Å (of which 1 Se is now 4.28 Å away), and lies 2.3 Å off the site, and one Tl atom has moved 1.5 Å towards the defect's site. At a charge of +2, with one unpaired electron and 75% of the atoms' spin on two Th, it has 5 Se at 2.80 to 3.09 Å, 1 Cu at 3.09 Å and 1 Tl at 3.13 Å, where Cu had 4 Se at 2.44 to 2.54 Å (of which 1 Se is now 4.23 Å away), and lies 2.2 Å off the site, and one Tl atom has moved 1.4 Å towards the defect's site. At a charge of +1, it has 5 Se at 2.84 to 3.05 Å, 1 Cu at 3.09 Å and 1 Tl at 3.10 Å, where Cu had 4 Se at 2.44 to 2.54 Å (of which 1 Se is now 4.17 Å away), and lies 2.2 Å off the site, and one Tl atom has moved 1.4 Å towards the defect's site. At a charge of 0, with one unpaired electron and 63% of the atoms' spin on three Th, it has 5 Se at 2.88 to 3.04 Å, 1 Tl at 3.05 Å and 1 Cu at 3.10 Å, where Cu had 4 Se at 2.44 to 2.54 Å (of which 1 Se is now 4.09 Å away), and lies 2.2 Å off the site, and one Tl atom has moved 1.3 Å towards the defect's site.", "At a charge of 0 a carrier has a wide orbital, which in so small a cell gains up to 0.10 eV too much by exchange with itself, so it may be bound that much less.", "Where Th has a partly filled d or f shell, its levels are less sure, since its structures and spins come from semilocal functionals, and a hybrid too can misplace such a shell. Much of the conduction-band bottom lies on Th, whose 5f levels r²SCAN+rVV10 misplaces, so the defect's levels are less sure than usual.", "At a charge of +3, +2, +1 and 0 it has moved so far that it is really an interstitial beside a vacancy. Only the nearest neighbours are listed, so longer bonds may be left out.", "In r²SCAN another spin lay about as low at a charge of 0. The hybrid may not have been run with that spin, so such a charge may be more stable than it seems here."], "on_the_method": {"known_error": "This sort of defect wasn't checked systematically, but donors' levels deeper than 0.1 eV were 0.3 eV from measured ones on average, and anion vacancies' 0.5 eV."}}, "run_times": {"this_property": ["Our DFT code, r²SCAN single point, 2 runs (12 atoms): 15 s (48 k-points) and 26 s (144 k-points) on 4 vCPUs (AMD EPYC).", "Our DFT code, r²SCAN single point with band energies (12 atoms, 48 k-points, bands at 52 k-points): 11 s on 16 vCPUs (AMD EPYC).", "Our DFT code, r²SCAN single point with band energies (12 atoms, 48 k-points, bands at 16 k-points): 23 s on 4 vCPUs (AMD EPYC).", "Our DFT code, HSE06 single point with band energies (12 atoms, 48 k-points, bands at 2 k-points): 3.6 min on 16 vCPUs (Intel Xeon).", "Our DFT code, r²SCAN single point with band energies (12 atoms, 81 k-points, bands at 4 k-points): 17 s on 4 vCPUs (Intel Xeon).", "Our DFT code, r²SCAN DFPT Γ-point phonons, permittivity and Born charges with their ground state (12 atoms, 81 k-points, further k-points of its own for the field's response): 50 s on 16 vCPUs (AMD EPYC).", "pydefect, finite-size charge corrections, 43 runs: 1 to 4 s each on 4 vCPUs, summing to 91 s.", "Its runs, timed or not, include those on the perfect crystal, and the semilocal search for the defect's structures."]}}